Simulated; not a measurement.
{"formula": "Th6IrCl15", "space_group": "Im-3m", "property": "Mössbauer parameters", "of": {"nucleus": "193Ir"}, "method": {"name": "r²SCAN+rVV10", "program": "dft", "known_error": "In our tests its isomer shifts missed 7 measured ones by 0.12 mm/s on average, of a range of 2.5, but none was in an alloy."}, "notes": ["The parameters are for atoms at rest. They are calculated with harder PAW data than usual. Velocities are for the γ ray of 73 keV.", "The isomer shift is against Ir metal, from the density at the nucleus by a straight line that is fitted to the measured shifts of 7 sites. So few sites make the known error itself unsure, and five of them are complex ions, which we calculated in salts of our own choice.", "The values leave out spin–orbit coupling."], "caution": "The crystal's structure or ground state is in some doubt; see the notes after the results.", "values": {"sites": {"Ir": {"isomer_shift_mm_per_s": 4.07, "quadrupole_splitting_mm_per_s": 0}}}, "structure": {"cell": {"a": 11.226}, "sites": [["Th", "12e", 0.2494, 0, 0], ["Ir", "2a", 0, 0, 0], ["Cl", "6b", 0, 0.5, 0.5], ["Cl", "24h", 0, 0.2496, 0.2496]], "relaxed_in": "r²SCAN+rVV10", "starting_structure": "a guess, made by putting other elements into another crystal's structure, and relaxing or resizing it with learned potentials"}, "ground_state": {"method": "r²SCAN+rVV10", "program": "dft", "energy_above_hull_meV_per_atom": 6, "magnetic_order": "none"}, "notes_on_the_results": {"notes": ["By Löwdin's projections, Ir's d orbitals hold 7.61 electrons. These counts move charge from anions to cations, so they compare only between sites with like neighbours, and to about 0.03 electron.", "The remaining notes are on the crystal's structure and ground state.", "In our tests on compounds of Rh, Ir, Pd, Pt or Au with oxygen or a halogen, so narrow a gap in r²SCAN+rVV10 was typically 45 to 65% narrower than HSE06's, which may itself be too wide."]}, "run_times": {"this_property": ["r²SCAN+rVV10 single point with electric field gradients (22 atoms, 4×4×4 k-mesh, 800 eV cutoff): 49 s on 16 vCPUs (Intel Xeon).", "r²SCAN+rVV10 single point (22 atoms, 4×4×4 k-mesh): 61 s on 4 vCPUs (Intel Xeon).", "Together these used 17 vCPU-minutes."]}}